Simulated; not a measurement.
{"formula": "KMg3AlSi3O10(OH)2", "space_group": "P1", "property": "Bader charges", "method": {"name": "r²SCAN, with Bader's analysis of the density", "program": "our DFT code", "known_error": "In our tests on over 100 crystals, our DFT code's and VASP's mean charges of an element differed by 0.01 e in the median, and by about 0.3 e at most, in perchlorates, where our DFT code's match a calculation with all the electrons."}, "notes": ["Sites are numbered by element in the order of the structure's list, and are given only where an element's atoms differ by 0.05 e or more.", "A Bader charge is not an oxidation state: in a salt it's usually smaller, and in an alloy it also counts how the atoms share the space.", "Our own script averages the atoms' charges, and gives any maximum of the density on a bond between two like atoms of a non-metal or metalloid to those atoms.", "The remaining notes are on the crystal's structure and ground state.", "The gap in r²SCAN is typically 20 to 30% too narrow, by our tests."], "values": {"mean_charges_e": {"K": 0.9, "Mg": 1.76, "Al": 2.57, "H": 0.55, "Si": 3.33, "O": -1.65}, "charges_of_unlike_sites_e": {"O1": -1.45, "O2": -1.42, "O3": -1.7, "O4": -1.7, "O5": -1.71, "O6": -1.7, "O7": -1.69, "O8": -1.69, "O9": -1.7, "O10": -1.7, "O11": -1.71, "O12": -1.69}, "mean_basin_volumes_Å3": {"K": 21.3, "Mg": 4.5, "Al": 3.5, "H": 3.0, "Si": 2.8, "O": 16.4}}, "structure": {"cell": {"a": 5.301, "b": 5.3, "c": 10.429, "alpha": 79.86, "beta": 84.04, "gamma": 59.99}, "sites": [["K", "1a", -0.0167, 0.0129, 0.0025], ["Mg", "1a", 0.3383, 0.8326, 0.5277], ["Mg", "1a", 0.6657, 0.1658, 0.5267], ["Mg", "1a", 0.9985, 0.5086, 0.527], ["Al", "1a", 0.6566, 0.7493, 0.7905], ["H", "1a", -0.0083, 0.1138, 0.7125], ["H", "1a", 0.0235, 0.8942, 0.3247], ["Si", "1a", 0.3425, 0.2596, 0.256], ["Si", "1a", 0.3236, 0.4142, 0.7942], ["Si", "1a", 0.6761, 0.5909, 0.2562], ["O", "1a", -0.0035, 0.1405, 0.6192], ["O", "1a", 0.0106, 0.87, 0.4178], ["O", "1a", 0.0015, 0.4773, 0.8488], ["O", "1a", 0.3355, 0.2123, 0.4113], ["O", "1a", 0.3309, 0.4662, 0.6336], ["O", "1a", 0.4021, 0.635, 0.8492], ["O", "1a", 0.507, 0.9442, 0.1979], ["O", "1a", 0.5178, 0.439, 0.1958], ["O", "1a", 0.5597, 0.0768, 0.8495], ["O", "1a", 0.6695, 0.5376, 0.4114], ["O", "1a", 0.6627, 0.8051, 0.6215], ["O", "1a", 1.0116, 0.4508, 0.1968]], "relaxed_in": "r²SCAN", "starting_structure": "a calculated one from the Materials Project"}, "ground_state": {"method": "r²SCAN", "program": "our DFT code", "energy_above_hull_meV_per_atom": 0, "magnetic_order": "none"}, "run_times": {"this_property": ["Our DFT code, r²SCAN single point with Bader charges (22 atoms, 168 k-points): 19 s on 16 vCPUs (AMD EPYC)."]}}